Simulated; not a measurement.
{"property": "core-level binding energies and their shifts (XPS)", "surface": "bare monoclinic ZrO₂(-111)", "species": "CF4 (carbon tetrafluoride), adsorbed whole. 1 of its F is bonded to 1 Zr of the surface.", "structure_from": "r²SCAN+rVV10 in our DFT code relaxed it, after a search with a learned potential. It's the lowest structure found in which the adsorbate stays whole, and its reactions, which may lead lower, weren't searched for. In that functional it lies at -0.42 eV from the clean slab and the free adsorbate.", "series": ["Core levels after adsorption of the fluoromethanes on bare monoclinic ZrO₂(-111), changing the number of F", "Core levels after adsorption of the fluorocarbons on bare monoclinic ZrO₂(-111), changing the carbon frame", "Core levels after adsorption of CFx on bare monoclinic ZrO₂(-111), changing the number of F", "Core levels after adsorption of compounds of C on bare monoclinic ZrO₂(-111), changing the ligands", "Core levels after adsorption of the compounds MF4 on bare monoclinic ZrO₂(-111), changing the central atom M", "Core levels after adsorption of CF4 on bare oxides, changing the oxide", "Core levels after adsorption of CF4 on monoclinic ZrO₂(-111), changing how the surface is ended"], "slab": "The slab was cut from the bulk crystal, with 3 trilayers, of which the lowest is held. Its back is bare and relaxed. Here its cell has 72 O, 36 Zr, C and 4 F in all, on 1.33 nm², which makes 0.75 of the added species per nm².", "definition": "A binding energy is the energy that takes one electron out of that atom's core shell, with the other electrons relaxed and the nuclei held, as in the main line of an X-ray photoelectron spectrum (XPS). It counts from the clean face's vacuum level, with the substrate's own lines held where they are on the clean face, as spectra are aligned in practice. A measured spectrum counts from the sample's Fermi level, and so lies several eV lower, so it's the distances between the lines here, the substrate's included, that compare with one. A shift is this line less the other, so that a positive one is a higher binding energy. Its initial-state part is the change in the depth of the shell's Kohn–Sham level without a hole, and its final-state part is the rest, which is negative where the hole is better screened. Satellites, multiplets and vibrations are left out.", "method": "Plane-wave PAW DFT in VASP 6.6.1, in r²SCAN, HSE06 and PBEsol, all on that one structure, with a cutoff of 450 eV, real-space projectors, Gaussian smearing of 0.05 eV, the Γ point, and the Coulomb kernel cut off across the vacuum. The PAW files are O, Zr_sv, C and F. Each energy is the difference of two self-consistent total energies, with and without the hole (ΔSCF). The hole is spherical and has no spin, and the rest of the core is frozen. The runs have no spin. The electron leaves the slab. Our own classical correction turns the thin slab, with a hole in every cell, into a thick solid with one hole. It treats the hole as a charge in a layered dielectric (after Komsa and Pasquarello, Phys. Rev. Lett. 110, 095505, 2013), whose permittivity is the slab's own answer to a field in r²SCAN. With a hole the bands' fillings are held, with few or no empty bands, so VASP's warnings of too few bands and of their order are expected. The energy is minimised until a step gains under 3 meV, or for at most 16 steps (twice, if those still gain over 30), in PBEsol from the ground state's orbitals, and then in each other functional from the last one's. That aims at the state which grows out of the ground state, though where the hole pulls an empty level down, electrons can drift into it. Charges are Bader's, from critic2, and count the hole's own. They're only a rough guide to a shift, since a hole makes its atom's basin swell, and the border between two atoms of one element moves easily. So a species' gain of Bader electrons overstates what the hole draws from the slab, most of all where its atom is bonded to the surface. A bond here is a distance within about 0.4 Å of the sum of two covalent radii.", "scale": "The calculation gives only differences, so each functional is made to match one measured line of each element, which no shift depends on: F 1s at 694.31 eV in HF gas (as given by Beach, 1985); C 1s at 290.84 eV in CH4 gas (as given by Wang and Chong, 2025); Zr 3d5/2 at 178.8 eV from the Fermi level in zirconium (as given by the X-Ray Data Booklet), with HSE06 made to match r²SCAN on ZrCl4 gas instead; O 1s at 539.9 eV in H2O gas (as given by Ozaki et al., 2016). ", "known_errors": "Our lab check was on OH, water and small molecules on oxides, half of them on TiO₂. r²SCAN missed 14 measured shifts between two lines of one element in one sample by 0.30 eV on average, or 11% of their mean size (HSE06 by 0.31 eV and PBEsol by 0.29 eV), and by 1.1 at most, and had the right sign in 14 of the 14 of 0.2 eV or more. It missed 4 distances between lines of unlike elements by 0.34 eV on average, or 0.16% (HSE06 by 0.26 eV and PBEsol by 0.53 eV), and by 0.5 at most. That met our own marks. It had no case like this one, with such a species on this sort of substrate, so these values' errors may be larger. A transition metal's own line in a compound is less sure: r²SCAN missed 6 measured shifts of Ti, Cr, Fe and Co between gases by 0.45 eV on average, or 18% (HSE06 by 0.30 eV). The scale of Zr is set in a metallic crystal, and carries over to other materials less well. On such scales r²SCAN's binding energies of gases were off from measurements by -0.1 to +0.1 eV for Sn, -1.2 to -0.3 eV for Ti, -1.1 to -0.3 eV for Cr, +0.3 to +0.4 eV for Fe and +0.2 to +0.9 eV for Co (at most 0.3%), and no other element was tested. A distance between such a line and another element's has that error too, and shifts between like compounds should be surer. On the molecules by which we chose the PAW files, r²SCAN's shifts differed on average from those of all-electron PySCF, whose whole core relaxes, by 0.03 eV for F (3%; 8 molecules; 0.01 eV in the final-state part alone), 0.05 eV for C (1%; 10 molecules; 0.03 eV in the final-state part alone), 0.05 eV for Zr (2%; 4 molecules; 0.05 eV in the final-state part alone) and 0.03 eV for O (2%; 8 molecules; 0.05 eV in the final-state part alone). In tests on a few insulators and semiconductors, a line moved by 0.03 eV on average and 0.16 at most with the holes twice as far apart, at the same coverage (21 holes, in PBEsol); by 0.03 eV on average and 0.10 at most with a thicker slab (9 holes, in PBEsol); by 0.01 eV on average and 0.08 at most with a finer k-mesh (15 holes, in PBEsol); by 0.03 eV on average and 0.13 at most with a cutoff of 600 eV and exact projectors (9 holes, in r²SCAN). Between our thin slabs of one compound, the distance of the substrate's own lines from each other varies by up to about 0.4 eV (0.7 in SrTiO₃). No shift of a surface species from a free molecule was checked against measurements, and such a one also has the error of the face's vacuum level. The lines are for this coverage, and include the field of the species in the other cells. In three PBEsol tests outside metals, a quarter of the coverage moved a line by 0.14 to 0.37 eV, or 14 to 27% of the species' change to the vacuum level. A line also depends on its structure: bonds 0.02 Å shorter moved one molecule's Hf 4f by 0.22 eV.", "substrate": {"about": "Its own lines are of a hole on one atom near the clean slab's middle, which is only 4 Å under its outermost atoms, moved by their initial-state shifts to the mean of that element's atoms there.", "binding_energy_eV": {"Zr 3d5/2": {"r²SCAN": 186.73, "HSE06": 186.76, "PBEsol": 186.43}, "O 1s": {"r²SCAN": 535.15, "HSE06": 535.18, "PBEsol": 535.34}}, "standard_deviation_of_those_atoms'_levels_in_r²SCAN_eV": {"Zr": 0.09, "O": 0.29}, "electronic_permittivity_in_the_slab's_middle_in_r²SCAN": 4.9, "change_of_the_vacuum_level_from_the_clean_face's_in_r²SCAN_eV": -0.24}, "lines": [{"line": "F 1s", "atom": "F1", "which_is": "F in CF4, bonded to C, and to Zr of the surface", "atoms_like_it_with_itself": 1, "bond_lengths_ang": {"C": [1.34], "surface Zr": [2.67]}, "height_over_the_clean_face's_outermost_heavy_atom_ang": 1.4, "binding_energy_eV": {"r²SCAN": 694.79, "HSE06": 694.82, "PBEsol": 694.62}, "shifts": [{"from": "free CF4's F bonded to C", "eV": {"r²SCAN": -0.61, "HSE06": -0.6, "PBEsol": -0.71}, "initial-state_part_in_r²SCAN_eV": 1.01, "final-state_part_in_r²SCAN_eV": -1.62}], "in_r²SCAN": {"bader_charge_without_and_with_the_hole_e": [-0.67, 0.05], "species'_gain_of_bader_electrons_with_the_hole": 0.06, "correction_for_the_hole's_images_already_included_eV": 2.61}}, {"line": "C 1s", "atom": "C2", "which_is": "C in CF4, bonded to 4 F", "atoms_like_it_with_itself": 1, "bond_lengths_ang": {"F": [1.31, 1.31, 1.34, 1.34]}, "height_over_the_clean_face's_outermost_heavy_atom_ang": 2.1, "doubt": "Its energy was slow to settle, probably as electrons drifted into a level that the hole pulls down. So every functional's value may include some or all of that transfer, and a measured line may be split, or lie higher. ", "binding_energy_eV": {"r²SCAN": 301.26, "HSE06": 301.57, "PBEsol": 300.83}, "shifts": [{"from": "free CF4's C bonded to 4 F", "eV": {"r²SCAN": -0.46, "HSE06": -0.41, "PBEsol": -0.57}, "initial-state_part_in_r²SCAN_eV": 0.92, "final-state_part_in_r²SCAN_eV": -1.38}], "in_r²SCAN": {"bader_charge_without_and_with_the_hole_e": [2.62, 1.54], "species'_gain_of_bader_electrons_with_the_hole": 0.11, "correction_for_the_hole's_images_already_included_eV": 2.7}}, {"line": "F 1s", "atom": "F3", "which_is": "F in CF4, bonded to C", "atoms_like_it_with_itself": 3, "bond_lengths_ang": {"C": [1.31]}, "height_over_the_clean_face's_outermost_heavy_atom_ang": 3.3, "binding_energy_eV": {"r²SCAN": 695.13, "HSE06": 695.17, "PBEsol": 695.0}, "shifts": [{"from": "free CF4's F bonded to C", "eV": {"r²SCAN": -0.26, "HSE06": -0.24, "PBEsol": -0.33}, "initial-state_part_in_r²SCAN_eV": 0.8, "final-state_part_in_r²SCAN_eV": -1.06}], "in_r²SCAN": {"bader_charge_without_and_with_the_hole_e": [-0.65, 0.1], "species'_gain_of_bader_electrons_with_the_hole": 0.06, "range_of_the_like_atoms'_initial-state_shifts_from_this_one_eV": [0.0, 0.18], "correction_for_the_hole's_images_already_included_eV": 2.85}}, {"line": "Zr 3d5/2", "atom": "Zr4", "which_is": "surface Zr bonded to 6 O, and to F of the species", "atoms_like_it_with_itself": 1, "bond_lengths_ang": {"O": [2.02, 2.09, 2.11, 2.17, 2.24, 2.24], "species F": [2.67]}, "height_over_the_clean_face's_outermost_heavy_atom_ang": -1.2, "binding_energy_eV": {"r²SCAN": 186.93, "HSE06": 186.98, "PBEsol": 186.61}, "shifts": [{"from": "the substrate's own line", "eV": {"r²SCAN": 0.2, "HSE06": 0.22, "PBEsol": 0.19}, "initial-state_part_in_r²SCAN_eV": 0.14, "final-state_part_in_r²SCAN_eV": 0.06}], "in_r²SCAN": {"bader_charge_without_and_with_the_hole_e": [2.64, 2.67], "correction_for_the_hole's_images_already_included_eV": 2.12}}], "agreement_of_the_functionals": {"shifts_whose_sign_they_agree_on": 4, "shifts_whose_sign_they_disagree_on": 0, "their_mean_span": "0.10 eV, or 26% of the shifts' mean size"}, "clean_face's_top_atoms'_binding_energies_in_r²SCAN_eV": ["Zr bonded to 6 O, 1.4 Å deep: 186.75", "Zr bonded to 7 O, 1.4 Å deep: 186.50"], "structure": {"about": "In Å, with z along the outward normal. The atoms with lines are numbered, and the rest of the species and the slab's nearest atoms follow.", "cell_ang": [[11.97, 0.0, 0.0], [-4.981, 11.115, 0.0], [0.0, 0.0, 23.0]], "atoms": ["F1 0.00 0.00 0.00", "C2 0.85 -0.80 0.66", "F3 1.06 -0.30 1.85", "Zr4 -0.77 -0.10 -2.55", "F 2.01 -0.85 -0.01", "F 0.34 -2.01 0.74", "O -0.72 -0.47 -4.54", "O -1.97 -1.66 -1.85", "O 1.25 0.48 -2.63", "O 0.48 -1.86 -2.33", "O -2.81 0.35 -3.35", "O -1.38 1.97 -1.94", "Zr 2.41 -1.33 -2.83", "O 4.29 -1.75 -1.94", "O 0.71 -4.43 -1.40", "Zr -2.48 0.43 -5.45", "Zr -3.84 -1.56 -2.83", "Zr -0.82 -3.55 -2.30", "Zr -3.24 2.37 -2.83", "O 1.37 2.94 -1.41"]}, "run_times": ["the ground state of a slab in VASP, in PBEsol and then r²SCAN and then HSE06, with its answer to a field (113 atoms): 2,322 s on 16 vCPUs (Intel Xeon).", "a core hole of a slab in VASP, in PBEsol and then r²SCAN and then HSE06, 4 runs (113 atoms): 1,615 to 3,049 s each on 16 vCPUs (AMD EPYC, Intel Xeon)."]}